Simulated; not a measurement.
{"formula": "La2Rh3Bi2", "space_group": "I2_13", "property": "relaxed structure and formation energy", "method": {"name": "r²SCAN", "program": "dft", "known_error": "On compounds other than oxides and halides in our tests, it missed measured formation enthalpies by 0.06 eV per atom and volumes by 1.6% on average. Its competing phases and elements may have used any of our builds. Put on one zero, their energies agreed within 0.13 meV per atom in nine of ten, but about one magnetic run in fifty ended in another state."}, "notes": ["A learned potential took the relaxation's first steps, and DFT finished it. No distortion of lower symmetry was looked for, except any that an order of spins or orbitals brings, so the crystal may be unstable against one.", "The values with spin–orbit coupling rest on a further run, with no atom moved. All the others leave it out. In our tests on four compounds of Pb, formation energies lay 0.12 eV per atom below measured enthalpies on average without the coupling, and 0.03 below with it.", "The hull is built from a list of measured and predicted phases of these elements, in the same method. Most of those were relaxed by a learned potential and then loosely by DFT, which in a few left the potential's cell as it was.", "In our tests the cohesive energies of 22 transition metals missed by 0.4 eV per atom on average, and a compound carries its elements' errors in proportion.", "Without spin–orbit coupling, which lowers free atoms of Tl, Pb, Bi and Po, the cohesive energy is too high.", "The states at the Fermi level are averaged over about 0.1 eV.", "The formation energy is relative to double hcp La, fcc Rh and rhombohedral Bi.", "Our list of phases has no other structure of this formula, so none was compared."], "values": {"formation_energy_eV_per_atom": -0.778, "energy_above_hull_meV_per_atom": 0, "cohesive_energy_eV_per_atom": 4.89, "band_gap_eV": 0.0, "states_at_fermi_level_per_eV_per_atom": 0.43, "unenhanced_sommerfeld_coefficient_mJ_per_K2_per_mol_of_atoms": 1.02, "density_g_per_cm3": 9.65, "volume_Å3_per_atom": 24.69, "magnetic_order": "none", "formation_energy_with_spin_orbit_eV_per_atom": -0.754, "band_gap_with_spin_orbit_eV": 0.0, "states_at_fermi_level_with_spin_orbit_per_eV_per_atom": 0.45, "dimensions_of_bonding": 3, "is_polar": false, "nearest_neighbours_Å": {"Rh–Bi": 2.69, "La–Rh": 2.82}, "neighbours": {"La": "6 Rh (3 at 2.82 and 3 at 3.31 Å) and 1 Bi at 3.33 Å [3 more Bi at 3.73 Å]", "Rh": "2 Bi at 2.69 Å, 4 La (2 at 2.82 and 2 at 3.31 Å) and 4 Rh at 2.96 Å", "Bi": "3 Rh at 2.69 Å and 1 La at 3.33 Å [3 more La at 3.73 Å]"}, "shortest_distances_of_other_pairs_Å": {"Bi–Bi": 3.74}, "lowest_mixture_of_other_formulas": [{"formula": "LaBi", "space_group": "Fm-3m", "share_of_atoms": 0.571, "formation_energy_eV_per_atom": -1.312, "structure_is_from": "the Materials Project"}, {"formula": "Rh", "share_of_atoms": 0.429}], "energy_above_that_mixture_meV_per_atom": -28}, "structure": {"cell": {"a": 8.842}, "sites": [["La", "8a", 0.0105, 0.0105, 0.0105], ["Rh", "12b", 0.2213, 0, 0.25], ["Bi", "8a", 0.2929, 0.2929, 0.2929]], "relaxed_in": "r²SCAN", "before_relaxation": {"source": "a calculated one from the Alexandria database", "space_group": "I2_13", "cell": {"a": 8.861}, "sites": [["La", "8a", 0.0115, 0.0115, 0.0115], ["Rh", "12b", 0.2271, 0, 0.25], ["Bi", "8a", 0.2959, 0.2959, 0.2959]]}}, "notes_on_the_results": {"notes": ["The relaxed crystal is itself among the listed phases, one from Alexandria.", "No lower state came from starting with parallel spins."]}, "run_times": {"relaxation_and_ground_state": ["The learned potential PET-MAD, first guess at the structure, which DFT may not use (14 atoms): 11 s on 4 vCPUs (AMD EPYC).", "r²SCAN single point, 5 runs (14 atoms): from 9 s (5×5×5 k-mesh, light settings) to 35 s (256 k-points) on 4 vCPUs (AMD EPYC), summing to 98 s.", "r²SCAN relaxation (14 atoms, 5×5×5 k-mesh, 5 steps): 10 s on 16 vCPUs (AMD EPYC).", "r²SCAN single point with band energies (14 atoms, 5×5×5 k-mesh, bands at 59 k-points): 18 s on 16 vCPUs (AMD EPYC).", "r²SCAN single point with density of states (14 atoms, 4×4×4 k-mesh, 8×8×8 k-mesh for the density of states): 23 s on 4 vCPUs (AMD EPYC).", "r²SCAN+SOC single point with density of states (14 atoms, 4×4×4 k-mesh, 8×8×8 k-mesh for the density of states): 38 s on 16 vCPUs (AMD EPYC).", "Together these used 26 vCPU-minutes."]}}